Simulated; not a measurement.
{"formula": "NaCr2Cl6", "space_group": "C2/m", "property": "magnetocrystalline anisotropy and orbital moments", "method": {"name": "r²SCAN with spin–orbit coupling, by second variation with a local stand-in for r²SCAN's exchange–correlation kernel in the spins' response", "program": "dft", "known_error": "On insulators with first-row d³ or high-spin d⁵ ions in our tests, it missed the measured anisotropy by up to 0.35 meV per magnetic atom."}, "notes": ["These values belong to the calculated collinear order, which may well not be the real one, and another order would have others.", "Orbital moments are means over a site's atoms, within atomic spheres, in second variation, and positive where parallel to the atom's spin.", "The finest k-mesh has 1,728 points, with 120 empty bands and a smearing of 0.1 eV.", "The remaining notes are on the crystal's structure and ground state.", "In our tests on five chlorides and bromides, the gap in r²SCAN with a U was up to 1.5 eV too narrow.", "r²SCAN+U can choose the wrong magnetic order, or give one to a crystal that really has none.", "With a U, an order of the d orbitals can distort a crystal far more than it really does."], "caution": "Some of these results are doubtful; see the notes after them.", "structure": {"cell": {"a": 6.178, "b": 11.111, "c": 6.081, "beta": 90.36}, "sites": [["Na", "2a", 0, 0, 0], ["Cr", "4h", 0, 0.3302, 0.5], ["Cl", "4i", 0.3555, 0, 0.7157], ["Cl", "8j", 0.1878, 0.1816, 0.272]], "relaxed_in": "r²SCAN+U (U = 1 eV on Cr)", "starting_structure": "a calculated one from the Alexandria database"}, "values": {"anisotropy_constant_MJ_per_m3": 0.054, "anisotropy_energy_meV_per_magnetic_atom": 0.035, "easy_axis": "b", "hard_axis": "[1 0 0.83]", "direction_is_clear_of_the_known_error": false, "spin_magnetisation_T": 0.39, "orbital_moments_μB": {"spins along b": {"Cr": -0.023}, "spins along [−0.80 0 1]": {"Cr": -0.022}}}, "ground_state": {"method": "r²SCAN+U", "program": "dft", "energy_above_hull_meV_per_atom": 25, "magnetic_order": "ferromagnetic", "kind_of_order_is_decided_in_this_method": false}, "notes_on_the_results": {"notes": ["Spin–orbit coupling is added to the collinear state by second variation. In r²SCAN the spin moments within atomic spheres are Cr 3.11 μB. This calculation leaves out the U, so its moments and gap differ from the ground state's.", "The easiest direction comes out as b. Spins along [−0.80 0 1] cost 0.0349 meV per magnetic atom more, and along [1 0 0.83], the hardest, 0.2088. The barrier between the first two is K = 0.054 MJ/m³, to within about 0.006 from the k-points and their smearing. K is less than semilocal functionals usually miss by in an insulator, so which direction is easier isn't settled.", "In meV per magnetic atom, the energy along [−0.80 0 1] less that along b is made of +0.0214 from spin–orbit coupling in second variation and +0.0135 from the dipolar fields of every atom's moment, an anion's too (without a sample's shape). Half the change in each element's spin–orbit energy is Na +0.0000, Cr +0.0045, Cl +0.0165. That splits what two elements cause together equally between them, and would add up to the first part if second order were exact.", "The anisotropy field 2|K|/M would be 0.345 T and the hardness 0.66, but no field, magnetic hardness or energy product is given as a value, since K's sign isn't settled.", "The anisotropy is for 0 K, and includes the dipolar energy. We haven't tested the orbital moments against measurements. The anisotropy belongs to the distorted crystal, and can be quite different in space group P-31m, with which the relaxation began.", "The remaining notes are on the crystal's structure and ground state.", "The crystal's relaxation began in space group P-31m with 9 atoms in the primitive cell, and didn't keep that symmetry.", "The magnetic order is undecided, since the lowest states are too close to rank with confidence."]}, "run_times": {"this_property": ["r²SCAN single point with force-theorem magnetic anisotropy, 2 runs (9 atoms, 6×6×6 k-mesh, spin-polarised): 69 s and 6.2 min (12×12×12 k-mesh for the non-self-consistent bands) on 16 vCPUs (Intel Xeon).", "pymatgen, Ewald sums of magnetic dipoles: 1 s on 4 vCPUs (AMD EPYC).", "Together these used 2.0 vCPU-hours."]}}